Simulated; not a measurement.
{"formula": "HfZrNi10", "space_group": "Pmmm", "property": "relaxed structure and formation energy", "method": {"name": "r²SCAN", "program": "dft", "known_error": "On magnetic metals in our tests, it missed measured formation enthalpies by 0.08 eV per atom and volumes by 2% on average. Its competing phases and elements may have used any of our builds. Put on one zero, their energies agreed within 0.13 meV per atom in nine of ten, but about one magnetic run in fifty ended in another state."}, "notes": ["A learned potential took the relaxation's first steps, and DFT finished it. No distortion of lower symmetry was looked for, except any that an order of spins or orbitals brings, so the crystal may be unstable against one.", "The values with spin–orbit coupling rest on a further run, with no atom moved and the spins started along c. All the others leave it out.", "The hull is built from a list of measured and predicted phases of these elements, in the same method. Most of those were relaxed by a learned potential and then loosely by DFT, which in a few left the potential's cell as it was.", "In our tests the cohesive energies of 22 transition metals missed by 0.4 eV per atom on average, and a compound carries its elements' errors in proportion.", "The states at the Fermi level are averaged over about 0.1 eV.", "A label such as Ni1 counts that element's sites, in the structure's order.", "The formation energy is relative to hcp Hf, ω-Zr (lower in r²SCAN than its usual form) and ferromagnetic fcc Ni.", "Our list of phases has no other structure of this formula, so none was compared."], "caution": "Some of these results are doubtful; see the notes after them.", "values": {"formation_energy_eV_per_atom": -0.269, "energy_above_hull_meV_per_atom": 48, "cohesive_energy_eV_per_atom": 5.15, "band_gap_eV": 0.0, "states_at_fermi_level_per_eV_per_atom": 0.8, "unenhanced_sommerfeld_coefficient_mJ_per_K2_per_mol_of_atoms": 1.88, "density_g_per_cm3": 9.54, "volume_Å3_per_atom": 12.42, "magnetic_order": "ferromagnetic", "kind_of_order_is_decided_in_this_method": true, "net_moment_μB_per_formula_unit": 3.08, "formation_energy_with_spin_orbit_eV_per_atom": -0.269, "band_gap_with_spin_orbit_eV": 0.0, "states_at_fermi_level_with_spin_orbit_per_eV_per_atom": 0.79, "dimensions_of_bonding": 3, "is_polar": false, "nearest_neighbours_Å": {"Ni–Ni": 2.34, "Hf–Ni": 2.7, "Zr–Ni": 2.71}, "neighbours": {"Hf": "18 Ni (6 at 2.70, 8 at 3.04 and 4 at 3.05 Å)", "Zr": "18 Ni (6 at 2.71 to 2.72 and 12 at 3.05 to 3.06 Å)", "Ni1": "8 Ni (4 at 2.35 and 4 at 2.38 Å) and 4 Zr at 3.05 Å [icosahedron]", "Ni2": "8 Ni (4 at 2.34 and 4 at 2.37 Å) and 4 Hf at 3.05 Å [icosahedron]", "Ni3": "9 Ni (6 at 2.38, 2 at 2.71 and 1 at 2.73 Å), 1 Hf at 2.70 Å and 2 Zr at 2.71 Å", "Ni4": "9 Ni (6 at 2.37 to 2.38 and 3 at 2.69 to 2.71 Å), 2 Hf at 2.70 Å and 1 Zr at 2.72 Å", "Ni5": "8 Ni at 2.34 to 2.38 Å, 2 Hf at 3.04 Å and 2 Zr at 3.06 Å [icosahedron]"}, "shortest_distances_of_other_pairs_Å": {"Hf–Hf": 3.91, "Zr–Zr": 3.91}, "lowest_mixture_of_other_formulas": [{"formula": "ZrNi5", "space_group": "F-43m", "share_of_atoms": 0.5, "formation_energy_eV_per_atom": -0.302, "structure_is_from": "the Materials Project"}, {"formula": "HfNi3", "space_group": "R-3m", "share_of_atoms": 0.333, "formation_energy_eV_per_atom": -0.498, "structure_is_from": "the Materials Project"}, {"formula": "Ni", "share_of_atoms": 0.167}], "energy_above_that_mixture_meV_per_atom": 48}, "structure": {"cell": {"a": 3.91, "b": 4.691, "c": 8.126}, "sites": [["Hf", "1a", 0, 0, 0], ["Zr", "1g", 0, 0.5, 0.5], ["Ni", "1d", 0.5, 0, 0.5], ["Ni", "1f", 0.5, 0.5, 0], ["Ni", "2q", 0, 0, 0.3323], ["Ni", "2r", 0, 0.5, 0.1657], ["Ni", "4v", 0.5, 0.2489, 0.2486]], "relaxed_in": "r²SCAN", "before_relaxation": {"source": "a calculated one from the Alexandria database", "space_group": "Pmmm", "cell": {"a": 3.961, "b": 4.738, "c": 8.189}, "sites": [["Hf", "1a", 0, 0, 0], ["Zr", "1g", 0, 0.5, 0.5], ["Ni", "1d", 0.5, 0, 0.5], ["Ni", "1f", 0.5, 0.5, 0], ["Ni", "2q", 0, 0, 0.332], ["Ni", "2r", 0, 0.5, 0.1653], ["Ni", "4v", 0.5, 0.249, 0.2486]]}}, "notes_on_the_results": {"notes": ["DFT often gives a metal weak moments that the real one lacks, so this one's may not be real."]}, "run_times": {"relaxation_and_ground_state": ["The learned potential PET-OMat, first guess at the structure, which DFT may not use (12 atoms): 12 s on 4 vCPUs (AMD EPYC).", "r²SCAN single point, 13 runs (12 atoms): from 22 s (72 k-points, spin-polarised) to 68 s (240 k-points, spin-polarised, light settings) on 4 vCPUs (Intel Xeon), summing to 11 min.", "r²SCAN single point (12 atoms, 600 k-points, spin-polarised): 12 s on 16 vCPUs (AMD EPYC).", "r²SCAN relaxation, 3 runs (12 atoms): from 15 s (252 k-points, 5 steps) to 53 s (600 k-points, spin-polarised, 4 steps) on 16 vCPUs (Intel Xeon), summing to 93 s.", "r²SCAN single point (12 atoms, 240 k-points, spin-polarised, light settings): 2.5 min on 4 vCPUs (Intel Xeon).", "r²SCAN single point with band energies (12 atoms, 600 k-points, bands at 275 k-points, spin-polarised): 36 s on 16 vCPUs (AMD EPYC).", "r²SCAN single point with density of states (12 atoms, 120 k-points, 960-point k-mesh for the density of states, spin-polarised): 18 s on 16 vCPUs (AMD EPYC).", "r²SCAN+SOC single point with density of states (12 atoms, 120 k-points, 960-point k-mesh for the density of states): 95 s on 16 vCPUs (Intel Xeon).", "Together these used 2.0 vCPU-hours."]}}